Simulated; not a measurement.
{"formula": "LaAgAu2", "space_group": "Fm-3m", "property": "plasma frequency and Fermi velocity", "method": {"name": "r²SCAN", "program": "The DFT code and BoltzTraP2 26.3.1", "known_error": "In our tests on 28 metals, its plasma frequencies missed the measured ones by 13% in the median and were mostly too high, most of all in the magnets Fe and FeSn, at 1.7 and 2.6 times the measured."}, "notes": ["BoltzTraP2 interpolated the bands from 84 irreducible k-points. The sums over the Fermi surface are at 300 K, without spin–orbit coupling. The plasma frequency is Drude's, unscreened. All electrons are taken to have one mean free path λ, which isn't calculated. Correlations that make electrons heavier are left out."], "structure": {"cell": {"a": 7.126}, "sites": [["La", "4a", 0, 0, 0], ["Ag", "4b", 0.5, 0.5, 0.5], ["Au", "8c", 0.25, 0.25, 0.25]], "relaxed_in": "r²SCAN", "starting_structure": "a calculated one from the Open Quantum Materials Database"}, "values": {"plasma_frequency_eV": 4.96, "rms_fermi_velocity_1e5_m_per_s": 7.77, "resistivity_times_mean_free_path_1e-16_ohm_m2": 16.7}, "ground_state": {"method": "r²SCAN", "program": "dft", "energy_above_hull_meV_per_atom": 43, "magnetic_order": "none"}, "notes_on_the_results": {"notes": ["On their own k-mesh, these sums have 0.35 states per eV and atom at the Fermi level."]}, "run_times": {"this_property": ["r²SCAN single point with band energies, 3 runs (4 atoms, 8×8×8 k-mesh): from 8 s (bands at 35 k-points) to 14 s (bands at 320 k-points) on 4 vCPUs (AMD EPYC), summing to 31 s.", "BoltzTraP2, band interpolation and Boltzmann transport, 2 runs (4 atoms, 4 bands): 9 s (84 irreducible k-points) and 10 s (35 irreducible k-points) on 4 vCPUs (AMD EPYC).", "Together these used 3.3 vCPU-minutes."]}}